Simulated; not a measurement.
{"formula": "C2HO2Cl3", "space_group": "P2_1/c", "property": "effective masses", "method": {"name": "r²SCAN+rVV10 without spin–orbit coupling or phonons, as the bare bands' conductivity masses, averaged over each edge's carriers at 300 K", "program": "The DFT code and BoltzTraP2 26.3.1"}, "notes": ["A carrier's mass is the harmonic mean over directions.", "The distance to the next band is the least at one k-point, among the states within 0.1 eV of the edge.", "Values are capped at 50 mₑ. A heavier mass is only rough, and the interpolation's noise can make it far too light.", "Coordinates of k are in the reciprocal axes of the conventional cell.", "The remaining notes are on the crystal's structure and ground state.", "In a crystal of molecules, the gap in r²SCAN+rVV10 was typically 35 to 45% narrower than by G₀W₀ in our tests."], "caution": "Some of these results are doubtful; see the notes after them.", "values": {"electron_mass_mₑ": 12, "electron_masses_by_direction_mₑ": {"along a": 6.1, "along b": 12, "normal to the ab plane": "over 50"}, "electron_density_of_states_mass_mₑ": 11, "effective_density_of_conduction_states_at_300_K_per_cm3": 9.2e+20, "conduction_bottom_at": "Γ", "distance_to_the_next_conduction_band_eV": 0.0, "hole_mass_mₑ": 10, "hole_masses_by_direction_mₑ": {"at 16° from the normal to the ab plane": 7.2, "along b": 10, "at 16° from a": 17}, "hole_density_of_states_mass_mₑ": 13, "effective_density_of_valence_states_at_300_K_per_cm3": 1.2e+21, "valence_top_at": "zone-boundary point k = (0.5, 0, 0)", "distance_to_the_next_valence_band_eV": 0.0}, "structure": {"cell": {"a": 6.053, "b": 9.479, "c": 10.905, "beta": 119.02}, "sites": [["C", "4e", 0.0559, 0.1364, 0.3963], ["C", "4e", 0.1012, 0.2411, 0.8174], ["H", "4e", 0.2204, 0.0263, 0.562], ["O", "4e", 0.1547, 0.587, 0.1458], ["O", "4e", 0.2603, 0.0999, 0.5084], ["Cl", "4e", 0.1532, 0.0887, 0.924], ["Cl", "4e", 0.1669, 0.7156, 0.848], ["Cl", "4e", 0.3694, 0.2224, 0.2983]], "relaxed_in": "r²SCAN+rVV10", "starting_structure": "a measured one from the Crystallography Open Database"}, "ground_state": {"method": "r²SCAN+rVV10", "program": "dft", "energy_above_hull_meV_per_atom": 101, "magnetic_order": "none"}, "notes_on_the_results": {"notes": ["Electrons, whose edge lies at Γ: 6.14 mₑ along a, 11.9 along b and 140 normal to the ab plane, with a harmonic mean of 11.8. Their density-of-states mass, with all bands and valleys, is 11.1 mₑ. At the edge's own wavevector, the next band lies 0.04 eV higher. Among the states within 0.1 eV of the edge, that vertical distance falls to zero.", "HSE06 puts the valence top near k = (0, 0.46, 0), so the holes' masses may differ from these."], "on_the_method": {"known_error": "We have no test on crystals of molecules or on bands as narrow as its electrons' and holes', whose masses depend strongly on the functional, and whose real carriers often hop as small polarons."}}, "run_times": {"this_property": ["r²SCAN+rVV10 single point with band energies, 5 runs (32 atoms, 20 k-points): from 13 s (bands at 32 k-points) to 61 s (bands at 320 k-points) on 16 vCPUs (Intel Xeon), summing to 2.8 min.", "BoltzTraP2, band interpolation and Boltzmann transport (32 atoms, 14 bands, 368 irreducible k-points): 5 s on 4 vCPUs (AMD EPYC).", "Together these used 45 vCPU-minutes."]}}